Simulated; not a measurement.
{"formula": "RbTmO2", "space_group": "R-3m", "property": "point defect", "of": {"defect": "O vacancy"}, "method": {"name": "HSE06 supercell at one k-point, with the atoms held where r²SCAN left them after a search in PBEsol, and corrected for its size", "program": "VASP 6.6.1, with our DFT code for the band gap and the permittivities, and pydefect 0.10.1 for the correction", "known_error": "Seven anion vacancies' levels were 0.5 eV from measured ones on average."}, "notes": ["Charges from +2 to 0 were calculated, in a supercell of 48 atoms whose images lie 9.6 Å apart. There, at one mean-value k-point, away from Γ, VASP relaxed five defect structures with PBEsol, and then, with r²SCAN, the best at each charge that the defect held. A relaxation stops, often at its first step in the second functional, once it is predicted to gain under 4 meV more in the first or 8 meV in the second, and that gain is counted. One that runs out of steps may have up to 50 meV left. The size correction (after Kumagai and Oba) uses a static permittivity of 9.8 to 15.9 by axis.", "The remaining notes are on the crystal's structure and ground state.", "Tm is calculated as trivalent, with its 4f electrons held in the core, so their moment and levels are left out. Its PAW file is pslibrary's, regenerated with an added f projector that was set by agreement with VASP.", "Tm's empty 4f level may really lie below the conduction band, and narrow the gap.", "The gap in r²SCAN is usually too narrow, unless a real 4f level lies inside it."], "caution": "Some of these results are doubtful; see the notes after them.", "structure": {"cell": {"a": 3.413, "c": 19.455}, "sites": [["Rb", "3a", 0, 0, 0], ["Tm", "3b", 0, 0, 0.5], ["O", "6c", 0, 0, 0.2244]], "relaxed_in": "r²SCAN", "starting_structure": "a measured one from the Crystallography Open Database"}, "values": {"host_band_gap_eV": 5.16, "stable_charges": [2, 1, 0], "further_charges_may_be_stable": true, "transition_levels": [{"charges": "+2/+1", "above_valence_band_eV": 2.66, "below_conduction_band_eV": 2.5}, {"charges": "+1/0", "above_valence_band_eV": 4.17, "below_conduction_band_eV": 0.98}]}, "ground_state": {"method": "r²SCAN", "program": "our DFT code", "energy_above_hull_meV_per_atom": 0, "magnetic_order_without_4f_moments": "none"}, "notes_on_the_results": {"notes": ["VASP then ran HSE06 on three of the defect's structures and on the perfect cell, with the atoms held. Those are the states that were stable in r²SCAN or might become so, and the hybrid hasn't tested any other charge. The valence-band top is the perfect cell's highest level, moved by r²SCAN's step from its k-point to the true top, and the gap of 5.2 eV is HSE06's by our DFT code. The 4f electrons of Tm are held in the core, so any band edge, level or trapping that they would bring is left out.", "As the Fermi level rises through the gap, the defect's charge goes from +2 to +1, then 0. (+2/+1) lies 2.66 eV above the valence-band top and 2.50 eV below the conduction-band bottom. (+1/0) lies 4.17 eV above the valence-band top and 0.98 eV below the conduction-band bottom. No negative state was found to be stable in the gap.", "Counting from the valence-band top, the study from r²SCAN's energies, in the same gap, has (+2/+1) at 2.65 eV; (+1/0) at 4.22 eV.", "At a charge of +2, its 3 nearest Tm (at first 2.27 Å away) move about 0.25 Å outwards. At a charge of +1, with one unpaired electron and 83% of the atoms' spin on three Tm and three Rb, its 3 nearest Tm (at first 2.27 Å away) move about 0.15 Å outwards. At a charge of 0, its 3 nearest Tm (at first 2.27 Å away) move about 0.05 Å outwards.", "No run was made at a negative charge, since the search stops where PBEsol shows no level of the defect's own for more electrons, so such a state isn't ruled out.", "HSE06 often makes so wide a gap too narrow, by a few tenths of an eV or, in the widest, by over 2 eV, so levels may lie further from one edge or both than is given, and one just inside the true gap may be missed.", "Another form of this crystal is 2 meV per atom lower, so this one may be unstable to a distortion that this supercell can't hold."]}, "run_times": {"this_property": ["Our DFT code, r²SCAN single point (4 atoms, 196 k-points): 5 s on 4 vCPUs (Intel Xeon).", "Our DFT code, HSE06 single point with band energies (4 atoms, 100 k-points, bands at 1 k-point): 30 s on 16 vCPUs (Intel Xeon).", "Our DFT code, r²SCAN single point with band energies (4 atoms, 432 k-points, bands at 4 k-points): 6 s on 4 vCPUs (Intel Xeon).", "Our DFT code, r²SCAN DFPT Γ-point phonons, permittivity and Born charges with their ground state (4 atoms, 196 k-points, 256-point k-mesh for the field's response in a reduced basis, 672-point k-mesh for the sum of the electric susceptibility): 2.7 min on 4 vCPUs (Intel Xeon).", "pydefect, finite-size charge corrections, 7 runs: 2 to 3 s each on 4 vCPUs, summing to 15 s.", "Its runs, timed or not, include those on the perfect crystal, and the semilocal search for the defect's structures."]}}